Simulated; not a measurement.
{"formula": "PdGaTeO6", "space_group": "C2/c", "property": "lattice thermal conductivity", "of": {"temperature_K": 300}, "method": {"name": "the phonons' Boltzmann equation with three-phonon, four-phonon and isotope scattering but none by spins, and wave-like tunnelling between branches, on forces from r²SCAN", "program": "The DFT code, phono3py 4.13 and FourPhonon 1.3, with our own scripts for the force constants", "known_error": "In our test of r²SCAN near 300 K on 44 crystals that are bonded in three dimensions, it lay typically 13% above single crystals' measured values and 50% above polycrystals', and one in ten was off by a factor of 2. None of those was a metal or a magnet, or held hydrogen."}, "notes": ["The conductivity is a mean over directions, for the perfect lattice as it is at 0 K, whether or not that survives to this temperature.", "The force constants were fitted to the forces in 40 randomly displaced supercells, with Born charges found by perturbation theory with PBEsol+U, on the crystal as relaxed in that, with a U of 3.5 eV on Pd.", "The forces are those of the ferromagnetic state that was calculated, at 0 K. Heat that the spins carry is left out, and so is their scattering of phonons. That scattering would lower the lattice's part, above all where the spins are disordered. In our test at 300 K, MnF₂, MnO and MnTe, and NiO and Fe₂O₃ with a U, came out at 0.7 to 1.4 times their measured conductivities, but Cr₂O₃ at 3.4 times.", "The strongest bonds set the cubic forces' share, which says little of a loosely held atom.", "The carriers' medians are weighted by the heat that each mode carries, and that of the free path needn't be the product of the other two. These medians follow whichever modes still carry the heat, so more scattering can raise them.", "Branches are counted from the lowest at each wavevector.", "The phonons' mesh has 350 wavevectors, and a listed mode's share of the heat is that of all its equivalent wavevectors together. The modes nearest Γ also stand for the longer waves that the mesh misses, so their shares, and those of the lowest frequencies, depend on the mesh.", "Tunnelling between branches is in the conductivity, and is left out of the shares of the heat and of the medians.", "The crystal is taken as perfectly ordered, and any mixing of its elements on one kind of site, as in a solid solution, would usually lower the conductivity, and greatly if their masses differ widely.", "An element's sites are numbered in the order in which the structure lists them.", "The heat capacity and the diffusivity too are the vibrations' alone.", "Wavevectors q are in the reciprocal axes of the conventional cell.", "The values leave out spin–orbit coupling.", "The remaining notes are on the crystal's structure and ground state.", "r²SCAN can choose the wrong magnetic order, or give one to a crystal that really has none."], "caution": "The crystal's structure or ground state is in some doubt; see the notes after the results.", "structure": {"cell": {"a": 5.066, "b": 8.827, "c": 8.839, "beta": 91.9}, "sites": [["Pd", "4a", 0, 0, 0], ["Ga", "4e", 0, 0.3452, 0.25], ["Te", "4e", 0, 0.6792, 0.25], ["O", "8f", 0.1503, 0.4872, 0.8695], ["O", "8f", 0.1743, 0.1639, 0.8715], ["O", "8f", 0.189, 0.1888, 0.3639]], "relaxed_in": "r²SCAN", "starting_structure": "a calculated one from the Alexandria database"}, "values": {"conductivity_W_per_m_K": 13, "conductivity_by_axis_W_per_m_K": {"a": 14, "b": 14, "c": 11}, "principal_conductivities_W_per_m_K": [10, 14, 14], "isotopically_pure_conductivity_W_per_m_K": 13, "conductivity_in_100_nm_grains_W_per_m_K": 7.6, "conductivity_by_axis_within_one_100_nm_grain_W_per_m_K": {"a": 8.4, "b": 8.0, "c": 6.3}, "frequency_below_which_heat_is_carried_in_100_nm_grains_cm-1": {"50%": 96, "90%": 226}, "percent_of_heat_by_the_lowest_three_branches_in_100_nm_grains": 58, "lattice_thermal_diffusivity_mm2_per_s": 4.6, "isochoric_heat_capacity_MJ_per_m3_K": 2.78, "heat_carriers": {"median_free_path_nm": 55, "median_speed_km_per_s": 3.2, "median_lifetime_ps": 16, "percent_of_heat_capacity_that_carries_half_the_heat": 1.1}, "frequency_below_which_heat_is_carried_cm-1": {"50%": 78, "90%": 178}, "percent_of_heat_by_frequency_cm-1": {"0 to 50": 24, "50 to 75": 24, "75 to 100": 21, "100 to 125": 13, "125 to 150": 5, "150 to 175": 3, "175 to 200": 3, "200 to 225": 2, "225 to 250": 1, "over 250": 5}, "percent_of_heat_by_branch": {"1": 24, "2": 24, "3": 23, "4": 6, "5": 5, "6": 3, "7 to 54": 15}, "modes_that_carry_the_most_heat": [{"branch": 3, "at": "q = (0, 0, 1/5)", "equivalent_wavevectors": 2, "frequency_cm-1": 42, "speed_km_per_s": 5.5, "lifetime_ps": 79, "percent_of_heat": 3.7}, {"branch": 3, "at": "q = (0, 1/5, 0)", "equivalent_wavevectors": 2, "frequency_cm-1": 50, "speed_km_per_s": 6.6, "lifetime_ps": 48, "percent_of_heat": 3.3}, {"branch": 2, "at": "q = (0, 1/5, 1/5)", "equivalent_wavevectors": 4, "frequency_cm-1": 36, "speed_km_per_s": 3.3, "lifetime_ps": 93, "percent_of_heat": 2.9}, {"branch": 3, "at": "q = (1/7, 0, 0)", "equivalent_wavevectors": 2, "frequency_cm-1": 64, "speed_km_per_s": 6.7, "lifetime_ps": 30, "percent_of_heat": 2.8}, {"branch": 3, "at": "q = (1/7, 1/5, 0)", "equivalent_wavevectors": 4, "frequency_cm-1": 82, "speed_km_per_s": 6.5, "lifetime_ps": 18, "percent_of_heat": 2.4}, {"branch": 1, "at": "q = (0, 1/5, 0)", "equivalent_wavevectors": 2, "frequency_cm-1": 27, "speed_km_per_s": 3.5, "lifetime_ps": 110, "percent_of_heat": 2.1}, {"branch": 3, "at": "q = (0, 1/5, 1/5)", "equivalent_wavevectors": 4, "frequency_cm-1": 66, "speed_km_per_s": 6.0, "lifetime_ps": 21, "percent_of_heat": 2.1}, {"branch": 2, "at": "q = (1/7, 0, 0)", "equivalent_wavevectors": 2, "frequency_cm-1": 34, "speed_km_per_s": 3.6, "lifetime_ps": 56, "percent_of_heat": 1.5}], "heat_capacity_weighted_anharmonic_linewidth_percent_of_frequency": 1.1, "cubic_forces_at_classical_thermal_displacements_percent_of_harmonic": 14, "four_phonon_percent_of_heat_carrying_phonons_scattering": 3, "tunnelling_percent_of_conductivity": 2}, "ground_state": {"method": "r²SCAN", "program": "dft", "energy_above_hull_meV_per_atom": 85, "magnetic_order": "ferromagnetic", "kind_of_order_is_decided_in_this_method": false}, "notes_on_the_results": {"notes": ["The direction of the lowest principal value lies 17° from c.", "The conductivity would be 3% higher without four-phonon scattering, and unchanged in the relaxation-time approximation.", "Our own correction for the longest sound waves, which phono3py's mesh samples poorly, gives 14% of the conductivity.", "The grains' walls are taken to scatter every phonon. The conductivity in grains includes 0.30 W/(m K) of tunnelling, which was calculated again with the walls' scattering added to the modes' widths. The values by axis within one grain include tunnelling.", "By the fitted force constants, the lowest optical mode at Γ is 92 cm⁻¹, moving the atoms mostly along a, with 46% of its kinetic energy on Te, 27% on O (11% on O3) and 26% on Ga; and the lowest mode of the waves that double the cell, at q = (0, 0, 1/2), is 52 cm⁻¹, moving the atoms mostly along a, with 36% of its kinetic energy on Te, 25% on O, 20% on Pd and 19% on Ga. A mode can be low because its atoms are heavy, so these shares needn't show which atom is held most loosely.", "A separate calculation of its harmonic spectrum, by frozen waves, found no imaginary mode at its own wavevectors.", "The remaining notes are on the crystal's structure and ground state.", "The crystal's relaxation began in space group P-31c with 18 atoms in the primitive cell, and didn't keep that symmetry.", "The magnetic order is undecided, since the lowest states are too close to rank with confidence.", "The gap depends on the order: in r²SCAN and on the same k-points, another state, with opposed spins and no net moment, has a gap that is 0.27 eV wider.", "Without a U, the gap in r²SCAN of a compound with moments on an open d shell can be several times too narrow."]}, "run_times": {"this_property": ["Drawing of randomly displaced supercells: 3 s on 4 vCPUs (AMD EPYC).", "r²SCAN single point, 44 runs (spin-polarised): from 67 s (108 atoms, 18 k-points) to 18 min (180 atoms, 32 k-points) on 16 vCPUs, summing to 3.1 h.", "PBEsol+U single point, 2 runs (36 atoms, 24 k-points, spin-polarised): 36 to 59 s each on 4 vCPUs (Intel Xeon).", "PBEsol+U single point, 3 runs (spin-polarised): from 9 s (18 atoms, 245 k-points) to 73 s (36 atoms, 100 k-points) on 16 vCPUs, summing to 1.7 min.", "PBEsol+U search for the lowest filling of the orbitals (36 atoms, 9 k-points, spin-polarised, light settings): 3.3 min on 4 vCPUs (Intel Xeon).", "PBEsol+U relaxation (36 atoms, 48 k-points, spin-polarised, 9 steps): 50 s on 16 vCPUs (AMD EPYC).", "PBEsol+U single point with band energies, 3 runs (18 atoms, 245 k-points, spin-polarised): from 15 s (bands at 15 k-points) to 30 s (bands at 191 k-points) on 16 vCPUs (Intel Xeon), summing to 66 s.", "PBEsol+U DFPT permittivity and Born charges with their ground state (18 atoms, 245 k-points, further k-points of its own for the field's response, spin-polarised): 84 s on 16 vCPUs (AMD EPYC).", "phono3py and FourPhonon, phonon Boltzmann transport with three-phonon scattering and randomly sampled four-phonon processes, after a fit of force constants to given forces (18 atoms, 350 three-phonon q-points): 4.7 min on 16 vCPUs (Intel Xeon).", "Together these used 53 vCPU-hours."]}}